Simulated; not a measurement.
{"formula": "C6H13Cl2NO", "space_group": "P-1", "property": "relaxed structure and formation energy", "method": {"name": "r²SCAN+rVV10", "program": "dft", "known_error": "On molecular and organic crystals with hydrogen in our tests, none with a Hubbard U, it put 14 formation energies 0.1 eV per atom below their measured enthalpies, and made volumes 5% too small, on average. Its competing phases and elements may have used any of our builds. Put on one zero, their energies agreed within 0.13 meV per atom in nine of ten, but about one magnetic run in fifty ended in another state."}, "notes": ["The hull is built from a list of measured and predicted phases of these elements, in the same method. Most of those were relaxed by a learned potential and then loosely by DFT, which in a few left the potential's cell as it was.", "The formation energy leaves out zero-point energy, which matters with so much hydrogen, and in our tests those of compounds rich in N–H bonds lay 0.06 to 0.19 eV per atom below their measured enthalpies.", "The cohesive energy is relative to free atoms, and not to free molecules.", "An organic compound can lie far above the hull and still keep, since its bonds change only over high barriers.", "The groups are judged by their atoms' distances, and leave out bonds to metals.", "A label such as C1 counts that element's sites, in the structure's order.", "The formation energy is relative to graphite, H₂ molecules, O₂ molecules, N₂ molecules and Cl₂ molecules.", "Our list of phases has no other structure of this formula, so none was compared.", "In a crystal of molecules, the gap in r²SCAN+rVV10 was typically 35 to 45% narrower than by G₀W₀ in our tests."], "values": {"formation_energy_eV_per_atom": -0.304, "energy_above_hull_meV_per_atom": 175, "cohesive_energy_eV_per_atom": 4.08, "band_gap_eV": 5.26, "gap_is_direct": false, "least_direct_gap_eV": 5.39, "density_g_per_cm3": 1.47, "volume_Å3_per_atom": 9.15, "magnetic_order": "none", "covalent_groups_of_non_metals_per_formula_unit": {"C6H13ClNO": 1}, "dimensions_of_bonding": 0, "is_polar": false, "nearest_neighbours_Å": {"H–N": 1.06, "C–H": 1.09, "C–O": 1.42, "C–Cl": 1.81, "H–Cl": 1.97}, "neighbours": {"C1, C2 and C3": "2 H at 1.09 to 1.10 Å (109 to 110° apart), 1 N at 1.49 to 1.50 Å and 1 C at 1.51 Å (N–C–C 109 to 113°)", "C4 and C5": "2 H at 1.09 to 1.10 Å (109° apart), 1 O at 1.42 Å and 1 C at 1.51 Å (O–C–C 112°)", "C6": "2 H at 1.09 Å (109° apart), 1 C at 1.51 Å and 1 Cl at 1.81 Å (C–C–Cl 114°)", "H1, H2, H3, H4, H5, H6, H7, H8, H9, H11, H12 and H13": "1 C at 1.09 to 1.10 Å", "H10": "1 N at 1.06 Å, facing 1 Cl at 1.97 Å (N–H···Cl 177°)", "O": "2 C at 1.42 Å (110° apart)", "N": "1 H at 1.06 Å and 3 C (2 at 1.49 and 1 at 1.50 Å)", "Cl1": "1 C at 1.81 Å", "Cl2": "1 H at 1.97 Å"}, "lowest_mixture_of_other_formulas": [{"formula": "CH4", "space_group": "I-43m", "share_of_atoms": 0.326, "formation_energy_eV_per_atom": -0.258, "structure_is_from": "the Materials Project"}, {"formula": "NH4Cl", "space_group": "P-43m", "share_of_atoms": 0.261, "formation_energy_eV_per_atom": -0.706, "structure_is_from": "the Materials Project"}, {"formula": "(H3O)Cl", "space_group": "R3m", "share_of_atoms": 0.217, "formation_energy_eV_per_atom": -0.969, "structure_is_from": "the Materials Project"}, {"formula": "C", "share_of_atoms": 0.196}], "energy_above_that_mixture_meV_per_atom": 175}, "measured": ["Measured at 120 K: a = 6.988 Å, b = 8.155 Å, c = 8.649 Å, α = 63.53°, β = 85.00° and γ = 85.18° (Acta Crystallographica E, 2005; COD 2205519). The relaxed volume is 4.2% smaller. In the measured cell, the relaxed fractional coordinates put every atom but H within 0.12 Å of its measured place, and every H within 0.24 Å. A measured place of H is often rough, above all where it was found with X-rays, which hardly see H and put it too near the atom that it is bonded to.", "Measured: volume 9.54 Å³/atom (120 K, diffraction).", "Measured: volume 9.72 Å³/atom (200 K, diffraction)."], "structure": {"cell": {"a": 6.906, "b": 7.979, "c": 8.539, "alpha": 64.02, "beta": 84.91, "gamma": 85.1}, "sites": [["C", "2i", 0.1748, 0.2686, 0.4638], ["C", "2i", 0.1951, 0.4401, 0.1463], ["C", "2i", 0.2007, 0.0911, 0.2866], ["C", "2i", 0.2454, 0.4397, 0.4705], ["C", "2i", 0.2615, 0.6046, 0.1669], ["C", "2i", 0.3193, 0.0537, 0.1471], ["H", "2i", 0.0163, 0.2725, 0.4642], ["H", "2i", 0.0366, 0.4432, 0.1465], ["H", "2i", 0.0443, 0.1029, 0.2703], ["H", "2i", 0.186, 0.4496, 0.5887], ["H", "2i", 0.2328, 0.9751, 0.4128], ["H", "2i", 0.2085, 0.7327, 0.0602], ["H", "2i", 0.2273, 0.1406, 0.5716], ["H", "2i", 0.2607, 0.439, 0.026], ["H", "2i", 0.3241, 0.9047, 0.1842], ["H", "2i", 0.4088, 0.2567, 0.2981], ["H", "2i", 0.405, 0.4285, 0.4705], ["H", "2i", 0.4215, 0.6006, 0.162], ["H", "2i", 0.4674, 0.0992, 0.1296], ["O", "2i", 0.1843, 0.6068, 0.3263], ["N", "2i", 0.2548, 0.2628, 0.2973], ["Cl", "2i", 0.2168, 0.1645, 0.935], ["Cl", "2i", 0.3048, 0.7478, 0.7115]], "relaxed_in": "r²SCAN+rVV10", "before_relaxation": {"source": "a measured one from the Crystallography Open Database", "space_group": "P-1", "cell": {"a": 6.988, "b": 8.155, "c": 8.649, "alpha": 63.53, "beta": 85, "gamma": 85.18}, "sites": [["C", "2i", 0.179, 0.2684, 0.465], ["C", "2i", 0.1951, 0.4379, 0.1501], ["C", "2i", 0.1967, 0.0936, 0.2929], ["C", "2i", 0.2487, 0.4366, 0.4704], ["C", "2i", 0.2609, 0.5999, 0.1688], ["C", "2i", 0.3139, 0.0487, 0.16], ["H", "2i", 0.0366, 0.2731, 0.4713], ["H", "2i", 0.0533, 0.4471, 0.1454], ["H", "2i", 0.0594, 0.1101, 0.2663], ["H", "2i", 0.1995, 0.4403, 0.5797], ["H", "2i", 0.2094, 0.9884, 0.4083], ["H", "2i", 0.218, 0.7151, 0.0705], ["H", "2i", 0.2245, 0.1563, 0.5652], ["H", "2i", 0.2521, 0.4389, 0.0408], ["H", "2i", 0.3168, 0.9145, 0.199], ["H", "2i", 0.382, 0.257, 0.297], ["H", "2i", 0.391, 0.4288, 0.4681], ["H", "2i", 0.4032, 0.5946, 0.1654], ["H", "2i", 0.4478, 0.0832, 0.154], ["O", "2i", 0.1855, 0.6008, 0.3274], ["N", "2i", 0.2553, 0.2628, 0.2998], ["Cl", "2i", 0.2243, 0.1622, 0.9467], ["Cl", "2i", 0.3074, 0.7474, 0.7127]]}}, "notes_on_the_results": {"notes": ["DFT reaches this structure both by itself and after a learned potential has taken the relaxation's first steps. No distortion of lower symmetry was looked for, except any that an order of spins or orbitals brings, so the crystal may be unstable against one.", "The strongest bonds, judged by their lengths, form separate C₆H₁₃ONCl groups and single Cl atoms, and the shortest contact between those is H–Cl at 1.97 Å. Between atoms other than H it is N–Cl at 3.03 Å.", "The relaxed crystal is itself among the listed phases, and the Materials Project or the COD lists a sample in its space group.", "No moments survive from a start with parallel spins.", "The band gap is indirect, from the zone-boundary point k = (0.5, 0, 0.5) to the zone-boundary point k = (0, 0.5, 0.5). The least direct gap lies at a point near k = (−0.44, 0.18, 0.49). Here k is in the reciprocal axes of the conventional cell."]}, "run_times": {"relaxation_and_ground_state": ["The learned potential PET-MAD, first guess at the structure, which DFT may not use (46 atoms): 27 s on 4 vCPUs (AMD EPYC).", "r²SCAN+rVV10 single point, 2 runs (46 atoms, 24 k-points, spin-polarised): 9 to 36 s each on 16 vCPUs.", "r²SCAN+rVV10 relaxation, 4 runs (46 atoms): from 14 s (3×3×3 k-mesh, 5 steps) to 26 s (120 k-points, 2 steps) on 16 vCPUs, summing to 76 s.", "r²SCAN+rVV10 single point with band energies, 3 runs (46 atoms, 24 k-points): from 9 s (bands at 30 k-points) to 13 s (bands at 108 k-points) on 16 vCPUs (AMD EPYC), summing to 34 s.", "Together these used 43 vCPU-minutes."]}}